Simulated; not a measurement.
{"formula": "BiAs3S6", "space_group": "P2_1/m", "property": "spin–orbit splittings at the band edges", "method": {"name": "r²SCAN with spin–orbit coupling", "program": "dft", "known_error": "In our tests on 11 semiconductors with no atom heavier than tellurium, r²SCAN's split-off energies were typically 5% under the measured ones (in Carrier and Wei, arXiv:cond-mat/0403409), while its gaps are usually too narrow, and its spin splittings have had only one test against measurement (Sakano et al., arXiv:1205.3005)."}, "notes": ["The bands, and so the gap, were made self-consistent with spin–orbit coupling, with no atom moved.", "The crystal has an inversion, which with time reversal keeps every level twofold, so no band's spins are split.", "Coordinates of k are in the reciprocal axes of the conventional cell."], "caution": "The crystal's structure or ground state is in some doubt; see the notes after the results.", "structure": {"cell": {"a": 11.305, "b": 3.684, "c": 11.521, "beta": 108.84}, "sites": [["Bi", "2e", 0.1751, 0.25, 0.0098], ["As", "2e", 0.3634, 0.25, 0.4468], ["As", "2e", 0.6052, 0.25, 0.1347], ["As", "2e", 0.9177, 0.25, 0.6611], ["S", "2e", 0.1402, 0.25, 0.4805], ["S", "2e", 0.2471, 0.25, 0.8016], ["S", "2e", 0.5612, 0.25, 0.4012], ["S", "2e", 0.603, 0.25, 0.9392], ["S", "2e", 0.7458, 0.25, 0.7227], ["S", "2e", 0.9775, 0.25, 0.1246]], "relaxed_in": "r²SCAN+rVV10", "starting_structure": "a calculated one from the Alexandria database"}, "values": {"r²SCAN_gap_without_the_coupling_eV": 1.0, "r²SCAN_gap_with_the_coupling_eV": 0.9, "valence_top_at": "near k = (0.5, 0.14, −0.5)", "conduction_bottom_at": "near k = (0.21, 0, −0.04)", "valence_spin_splitting_meV": 0, "valence_spin_splitting_coefficient_α_eV_Å": 0, "conduction_spin_splitting_meV": 0, "conduction_spin_splitting_coefficient_α_eV_Å": 0}, "ground_state": {"method": "r²SCAN+rVV10", "program": "dft", "energy_above_hull_meV_per_atom": 59, "magnetic_order": "none"}, "notes_on_the_results": {"notes": ["Without the coupling, neither edge is a threefold level that lies clear of the other bands, so no split-off energy is given.", "The remaining notes are on the crystal's structure and ground state.", "Spin–orbit coupling narrows the gap in r²SCAN+rVV10 little, if at all. In our tests on such compounds of Pb, Bi or Po, that gap was typically 20 to 30% narrower than HSE06's, which may itself be too wide."]}, "run_times": {"this_property": ["r²SCAN single point (20 atoms, 24 k-points): 9 s on 4 vCPUs (AMD EPYC).", "r²SCAN single point (20 atoms, 90 k-points): 8 s on 16 vCPUs (AMD EPYC).", "r²SCAN single point with band energies, 2 runs (20 atoms, 24 k-points): 8 s (bands at 20 k-points) and 13 s (bands at 59 k-points) on 16 vCPUs (AMD EPYC).", "r²SCAN+SOC single point with band energies (20 atoms, 24 k-points, with a search for the band edges over many further k-points): 23 s on 16 vCPUs (AMD EPYC).", "Together these used 14 vCPU-minutes."]}}